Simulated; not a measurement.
{"formula": "CoTi2S4", "space_group": "Fd-3m", "property": "relaxed structure and formation energy", "method": {"name": "r²SCAN", "program": "dft", "known_error": "On magnetic metals in our tests, it missed measured formation enthalpies by 0.08 eV per atom and volumes by 2% on average. Its competing phases and elements may have used any of our builds. Put on one zero, their energies agreed within 0.13 meV per atom in nine of ten, but about one magnetic run in fifty ended in another state."}, "notes": ["A learned potential took the relaxation's first steps, and DFT finished it. No distortion of lower symmetry was looked for, except any that an order of spins or orbitals brings, so the crystal may be unstable against one.", "The hull is built from a list of measured and predicted phases of these elements, in the same method. Most of those were relaxed by a learned potential and then loosely by DFT, which in a few left the potential's cell as it was.", "In our tests the cohesive energies of 22 transition metals missed by 0.4 eV per atom on average, and a compound carries its elements' errors in proportion.", "The states at the Fermi level are averaged over about 0.1 eV.", "Without a U, r²SCAN can turn an insulating sulfide or selenide with moments into a metal, as r²SCAN did GaV₄S₈ in our tests, though most such metals had no gap in HSE06 either.", "r²SCAN can give a metal moments that are too large, or that the real one lacks, and can choose the wrong order."], "structure": {"origin_choice": 2, "cell": {"a": 10.037}, "sites": [["Co", "8a", 0.125, 0.125, 0.125], ["Ti", "16d", 0.5, 0.5, 0.5], ["S", "32e", 0.2543, 0.2543, 0.2543]], "relaxed_in": "r²SCAN", "before_relaxation": {"source": "a calculated one from the Alexandria database", "space_group": "Fd-3m", "origin_choice": 2, "cell": {"a": 9.936}, "sites": [["Co", "8a", 0.125, 0.125, 0.125], ["Ti", "16d", 0.5, 0.5, 0.5], ["S", "32e", 0.2526, 0.2526, 0.2526]]}}, "values": {"formation_energy_eV_per_atom": -1.313, "energy_above_hull_meV_per_atom": 30, "cohesive_energy_eV_per_atom": 5.01, "band_gap_eV": 0.0, "states_at_fermi_level_per_eV_per_atom": 0.42, "unenhanced_sommerfeld_coefficient_mJ_per_K2_per_mol_of_atoms": 0.99, "density_g_per_cm3": 3.72, "volume_Å3_per_atom": 18.06, "magnetic_order": "ferrimagnetic", "kind_of_order_is_decided_in_this_method": true, "net_moment_μB_per_formula_unit": 1.0, "dimensions_of_bonding": 3, "is_polar": false, "nearest_neighbours_Å": {"Co–S": 2.25, "Ti–S": 2.47}, "neighbours": {"Co": "4 S at 2.25 Å [CoS₄ tetrahedron]", "Ti": "6 S at 2.47 Å [TiS₆ octahedron]", "S": "1 Co at 2.25 Å and 3 Ti at 2.47 Å"}, "shortest_distances_of_other_pairs_Å": {"Ti–Ti": 3.55}, "lowest_mixture_of_other_formulas": [{"formula": "CoTi3S6", "space_group": "R-3", "share_of_atoms": 0.952, "formation_energy_eV_per_atom": -1.406, "structure_is_from": "the Materials Project"}, {"formula": "Co", "share_of_atoms": 0.048}], "energy_above_that_mixture_meV_per_atom": 26}, "notes_on_the_results": {"notes": ["Through its 4 S, Co shares corners with 12 Ti. Through its 6 S, Ti shares edges with 6 Ti, and corners with 6 Co.", "The formation energy is relative to ferromagnetic fcc Co (lower in r²SCAN than its usual form), ω-Ti (lower in r²SCAN than its usual form) and orthorhombic S₈.", "The crystal lies 30 meV per atom above another structure of this formula, one from the Materials Project in space group C2/m. That structure has a formation energy of −1.343 eV per atom and 16.4 Å³ per atom, and is listed with 7 atoms in its primitive cell. On its own mesh of k-points, that structure's gap is zero in r²SCAN (a full calculation may find another magnetic order, and a gap that differs by about 1 eV). The Materials Project or the COD lists a sample in that space group."]}, "run_times": {"relaxation_and_ground_state": ["The learned potential PET-OMat, first guess at the structure, which DFT may not use (14 atoms): 7 s on 4 vCPUs (Intel Xeon).", "r²SCAN single point, 2 runs (14 atoms, spin-polarised): 76 s (4×4×4 k-mesh) and 82 s (6×6×6 k-mesh, light settings) on 4 vCPUs (AMD EPYC).", "r²SCAN relaxation, 5 runs (spin-polarised): from 11 s (14 atoms, 6×6×6 k-mesh, 6 steps) to 39 s (28 atoms, 108 k-points, 5 steps) on 16 vCPUs, summing to 89 s.", "r²SCAN single point, 13 runs (14 atoms): from 6 s (6×6×6 k-mesh, light settings) to 22 s (4×4×4 k-mesh, spin-polarised, light settings) on 4 vCPUs (AMD EPYC), summing to 2.7 min.", "r²SCAN single point, 4 runs (28 atoms, spin-polarised): from 25 s to 48 s (both of those: 108 k-points, light settings) on 16 vCPUs, summing to 2.4 min.", "r²SCAN single point with band energies (14 atoms, 7×7×7 k-mesh, bands at 45 k-points, spin-polarised): 27 s on 16 vCPUs (Intel Xeon).", "r²SCAN single point with band energies (14 atoms, 7×7×7 k-mesh, bands at 2 k-points, spin-polarised): 21 s on 4 vCPUs (AMD EPYC).", "Together these used 93 vCPU-minutes."]}}